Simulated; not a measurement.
{"formula": "BaGa4O7", "space_group": "P6_3/m", "property": "Seebeck coefficient against doping and temperature", "of": {"carriers": "holes"}, "method": {"name": "Boltzmann equation at a constant relaxation time, on HSE06's bands with spin–orbit coupling, as our own script fitted them to its levels and r²SCAN's", "program": "The DFT code and BoltzTraP2 26.3.1", "known_error": "In our only tests with gaps over 1 eV in r²SCAN, on three oxides and TiCoSb, whose gaps reach 2.2 eV, it fell short of all 14 measured coefficients, typically by a third. Our checks add no k-points between the lines that a note describes, so a value can occasionally be off by several times what they show, above all where many bands cross near an edge, as in a supercell."}, "notes": ["Each mass is that of one parabolic band with as many holes and the same conductivity or Seebeck coefficient.", "The values without an axis are for grains of all orientations side by side.", "While one sign of carrier conducts, the coefficient depends on how the relaxation time changes with energy, and not on its length. The second set of values has scattering in proportion to the density of states, which in doped crystals missed measurements by more, nearly always falling short, and sometimes had the wrong sign.", "Doping only moves the Fermi level in the static crystal's bands, which is crude at 10²¹ per cm³. Phonon drag and polarons are left out, and whether the crystal can be so doped or so heated isn't calculated.", "The remaining notes are on the crystal's structure and ground state.", "The gap in r²SCAN is typically 20 to 30% too narrow, by our tests."], "caution": "Some of these results are doubtful; see the notes after them.", "structure": {"cell": {"a": 5.08, "c": 13.707}, "sites": [["Ba", "2c", "1/3", "2/3", 0.25], ["Ga", "4e", 0, 0, 0.115], ["Ga", "4f", "1/3", "2/3", 0.5067], ["O", "2a", 0, 0, 0.25], ["O", "12i", 0.0076, 0.3557, 0.081]], "relaxed_in": "r²SCAN", "starting_structure": "a guess, made by putting other elements into another crystal's structure, and relaxing or resizing it with learned potentials"}, "values": {"net_doping_per_cm3": [1e+18, 1e+19, 1e+20, 1e+21], "seebeck_coefficient_microvolt_per_K": {"300 K": [737, 539, 342, 154], "600 K": [817, 618, 420, 225], "900 K": [862, 664, 465, 269]}, "seebeck_coefficient_with_scattering_by_density_of_states_microvolt_per_K": {"300 K": [687, 489, 292, 110], "600 K": [772, 574, 376, 181], "900 K": [822, 624, 426, 229]}, "seebeck_coefficient_by_axis_microvolt_per_K": {"a": {"300 K": [737, 539, 341, 153], "600 K": [812, 613, 415, 220], "900 K": [854, 656, 457, 260]}, "c": {"300 K": [747, 549, 352, 174], "600 K": [null, null, null, null], "900 K": [null, null, null, null]}}, "conductivity_over_relaxation_time_1e18_per_ohm_m_s": {"300 K": [0.015, 0.15, 1.5, 12], "600 K": [0.009, 0.09, 0.89, 8.2], "900 K": [0.0063, 0.062, 0.62, 5.9]}, "conductivity_over_relaxation_time_by_axis_1e18_per_ohm_m_s": {"a": {"300 K": [0.021, 0.21, 2.1, 18], "600 K": [0.013, 0.13, 1.3, 12], "900 K": [0.0086, 0.086, 0.85, 8.0]}, "c": {"300 K": [0.0016, 0.016, 0.16, 1.4], "600 K": [null, null, null, null], "900 K": [null, null, null, null]}}, "fermi_level_below_the_valence_band_top_eV": {"300 K": [-0.17, -0.11, -0.05, 0.02], "600 K": [-0.39, -0.28, -0.16, -0.03], "900 K": [-0.64, -0.47, -0.29, -0.1]}, "conductivity_mass_in_electron_masses": {"300 K": [1.9, 1.9, 1.9, 2.3], "600 K": [3.1, 3.1, 3.2, 3.5], "900 K": [4.5, 4.5, 4.5, 4.8]}, "seebeck_mass_in_electron_masses": {"300 K": [6.6, 6.6, 6.6, 6.3], "600 K": [6.1, 6.1, 6.1, 6.0], "900 K": [5.8, 5.8, 5.8, 5.7]}, "highest_power_factor_over_relaxation_time_1e10_W_per_m_K2_s": {"300 K": 30, "600 K": 41, "900 K": 42}, "doping_at_that_power_factor_per_cm3": {"300 K": 7e+20, "600 K": 1e+21, "900 K": 1e+21}, "seebeck_coefficient_at_that_power_factor_microvolt_per_K": {"300 K": 178, "600 K": 225, "900 K": 269}, "gap_of_these_bands_eV": 4.89}, "ground_state": {"method": "r²SCAN", "program": "dft", "energy_above_hull_meV_per_atom": 0, "magnetic_order": "none"}, "notes_on_the_results": {"notes": ["The bands are r²SCAN's, corrected by a fit to HSE06's own levels at 38 k-points. Near the edges the fit misses a point that is left out of it by about 3 meV, on average.", "The bands have a gap of 4.89 eV, against a gap of 3.82 eV in r²SCAN with spin–orbit coupling.", "The sums count the calculated bands' states within 1.2 eV of the band edges, with BoltzTraP2's limit on the Fermi function's argument (fd._FD_XMAX) set to 60. For the second set, our script finds the mean squared velocity at each energy in bins of 0.005 meV, on up to eight randomly shifted k-meshes.", "BoltzTraP2 interpolated the bands from 154 k-points that symmetry leaves distinct, and misses further points near the edges by about 4 meV. The crystal's lattice planes lie up to 13.7 Å apart, so each k-point near a band edge was put on a line of 12 across the zone, at right angles to those planes. As a check, the sums were repeated with lines of half as many, and with a Fourier series that is smoother from one line to the next, each time with other random shifts. That changes the given tables of Seebeck coefficients and conductivities by 5% or less, with a coefficient's size taken as at least 86 μV/K and at most 500. Any that it changes by over 5%, or doesn't give, is null, as is an axis's coefficient wherever its conductivity is. So is any mass or power factor that rests on one, or itself changes by over 10%, or whose best doping isn't settled.", "The highest power factor is sought among the dopings of 10¹⁷ to 10²¹ per cm³ that give the coefficient the carriers' own sign, and leave the Fermi level within 0.5 eV of the gap. At 600 and 900 K it is still rising at one of those limits.", "The remaining notes are on the crystal's structure and ground state.", "Learned potentials relaxed some other structures of this formula and put them higher, and DFT didn't calculate them, so one may still be lower."]}, "run_times": {"this_property": ["r²SCAN+SOC single point with band energies, 6 runs (24 atoms, 50 k-points): from 17 s (bands at 8 k-points) to 72 s (bands at 45 k-points) on 16 vCPUs, summing to 4.5 min.", "Gaussian-process model of a hybrid's correction to the bands, 3 runs: 1 to 2 s each on 4 vCPUs (AMD EPYC), summing to 5 s.", "HSE06+SOC single point with band energies, 5 runs (24 atoms, 32 k-points, bands at 6 k-points, light settings): 2.8 to 4.1 min each on 32 vCPUs (AMD EPYC), summing to 16 min.", "BoltzTraP2, band interpolation and Boltzmann transport, 3 runs (24 atoms, 20 bands): from 70 s (94 irreducible k-points) to 78 s (154 irreducible k-points) on 4 vCPUs (AMD EPYC), summing to 3.7 min.", "Together these used 10 vCPU-hours."]}}